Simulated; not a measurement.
{"formula": "Ba2IrN2", "space_group": "I4/mmm", "property": "electric field gradients and quadrupole couplings", "method": {"name": "r²SCAN", "program": "dft", "known_error": "These runs use the DFT code's usual PAW data, as the ground state did."}, "notes": ["The gradients are for atoms at rest. Vzz is the tensor's principal value of largest size. A coupling is the size of eQVzz/h, for the isotope's tabulated quadrupole moment Q (Stone, IAEA, INDC(NDS)-0833, 2021).", "Spin–orbit coupling is left out, which can move the gradients at and beside Ir. In our tests it moved some heavy elements' by next to nothing, and Bi's in Bi₂Se₃ by over half.", "The gradients are those of the magnetic state, whose order, uneven filling of the orbitals or slight distortion can give a site a gradient or an asymmetry that the structure's symmetry forbids. Where it makes a site's atoms differ, the largest is given. An NQR line leaves out the hyperfine field of that order, which would split it."], "caution": "Some of these results are doubtful; see the notes after them.", "structure": {"cell": {"a": 4.19, "c": 12.852}, "sites": [["Ba", "4e", 0, 0, 0.3592], ["Ir", "2a", 0, 0, 0], ["N", "4e", 0, 0, 0.1426]], "relaxed_in": "r²SCAN", "starting_structure": "a calculated one, made by putting other elements into a structure from the Materials Project or the Crystallography Open Database and relaxing it with the learned potential PET-OMat"}, "values": {"sites": {"Ba": {"Vzz_1e21_V_per_m2": 7.74, "asymmetry": 0.0, "isotope": "137Ba", "quadrupole_coupling_size_MHz": 44.2, "highest_NQR_line_MHz": 22.1}, "Ir": {"Vzz_1e21_V_per_m2": -75.8, "asymmetry": 0.0, "Vzz_axis": "along c (towards a neighbouring N)", "isotope": "191Ir", "quadrupole_coupling_size_MHz": 1495, "highest_NQR_line_MHz": 747}, "N": {"Vzz_1e21_V_per_m2": -6.63, "asymmetry": 0.0, "isotope": "14N", "quadrupole_coupling_size_MHz": 3.28, "highest_NQR_line_MHz": 2.46}}}, "ground_state": {"method": "r²SCAN", "program": "dft", "energy_above_hull_meV_per_atom": 33, "magnetic_order": "ferromagnetic"}, "notes_on_the_results": {"notes": ["By Löwdin's projections in the DFT code, Ir's d orbitals hold 7.52 electrons, and dxy + dx²−y² − (dxz + dyz)/2 − dz² is +1.18, with z along the axis of Vzz. These counts move charge from anions to cations, so they compare only between sites with like neighbours, and to about 0.03 electron. A positive imbalance makes Vzz more positive, but uneven p orbitals, which aren't counted, often outweigh it.", "The gradient at Ir is less sure than the known error says.", "At Ba and N, a coarser mesh of k-points may change the gradient by up to a quarter, or by 0.04 × 10²¹ V/m² where it is small.", "The remaining notes are on the crystal's structure and ground state.", "DFT often gives a metal weak moments that the real one lacks, so this one's may not be real."]}, "run_times": {"this_property": ["r²SCAN single point with electric field gradients (5 atoms, 4,000 k-points, spin-polarised): 52 s on 4 vCPUs (Intel Xeon).", "r²SCAN single point with electric field gradients on a coarser k-mesh as a check (5 atoms, 1,728 k-points, spin-polarised): 66 s on 4 vCPUs (Intel Xeon).", "r²SCAN single point (5 atoms, 800 k-points, spin-polarised): 30 s on 4 vCPUs (AMD EPYC).", "Together these used 9.9 vCPU-minutes."]}}